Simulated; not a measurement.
{"material": "amorphous Al₄₉Si₂₈B₂₃ oxynitride with 25% N", "family": "silicate glasses and oxynitrides", "design": {"base": "Al", "second": "B", "second_percent": 23, "third": "Si", "third_percent": 28, "fourth": null, "fourth_percent": 0, "nitrogen": 25}, "nominal_atomic_percent": {"Al": 19.94, "B": 9.36, "N": 14.83, "O": 44.48, "Si": 11.39}, "method": "One cell of this glass, which learned potentials quenched from the melt and DFT then relaxed. One cell's values scatter about the glass's. Springs kept the hot anions from pairing. So fast a quench leaves more disorder than a real glass has, and the composition may really crystallise or unmix. VASP then calculated the cells in r²SCAN+rVV10 at one k-point, without spin. A cell counts as relaxed if no force is over 0.15 eV/Å. A learned potential proposes how the ions follow a strain or a field, and directions in which it slides are pinned. That can leave one cell's modulus a fifth too high. The moduli are Voigt's averages, an upper bound. Neighbours are counted within 1.32 times the cation's usual distance to its three nearest anions, and their means are over the cations. The mean bond length averages each kind of bond's median. The formation energy is from the elements' crystals and molecules, whose runs had their own cutoff and k-meshes, with no correction. The electrons' responses are plain r²SCAN's. The spectrum is of independent electrons on a finer mesh, with the empty bands raised by HSE06's shift. Tauc's line is fitted where α is 30,000 to 200,000 per cm, and no gap is given where it ends well below the cells' lowest transitions. The index is at 633 nm, from ε∞ in a finite field, with that spectrum's dispersion.", "check_against_measurements": {"summary": "Against measurements on dense films and bulk glasses of oxides and oxynitrides, this method's mean error, and its root-mean-square error in a change, were: density 1% low and 5% (45 cases); Young's modulus 18% low and 21% (29 cases); index 1% high and 3% (34 cases); dielectric constant κ 3% low and 37% (76 cases); Tauc gap 13% low and 23% (31 cases, and 1 with no value). Over amorphous materials of all sorts, they were 1% high and 2% for 50 bond lengths, and 1% high and 13% for 53 coordination numbers. No formation energy or thermal conductivity was compared.", "properties": {"density": {"bar": "met", "least_change_taken_as_resolved": "12%"}, "Young's modulus": {"bar": "missed, with an error in a change of 21% (23% among films), against a bar of 11% and 64% for predicting no change", "least_change_taken_as_resolved": "26%"}, "refractive index": {"bar": "missed, with an error in a change of 4.1% among films, against a bar of 3.5% and 19% for predicting no change", "least_change_taken_as_resolved": "7%"}, "dielectric constant κ": {"bar": "missed, with an error in a change of 37% (45% among films), against a bar of 15% and 90% for predicting no change", "least_change_taken_as_resolved": "57%"}, "Tauc gap": {"bar": "missed, with an error in a change of 23%, against a bar of 9% and 39% for predicting no change", "least_change_taken_as_resolved": "26%"}, "mean bond length": {"bar": "missed, with an error in a change of 2.7% among films, against a bar of 2% and 22% for predicting no change", "least_change_taken_as_resolved": "4%"}, "mean coordination number": {"bar": "missed, with an error in a change of 13% (15% among films), against a bar of 10% and 69% for predicting no change", "least_change_taken_as_resolved": "17%"}}}, "caution": "Some of these results are doubtful; see the notes after them.", "atoms_in_the_cell": {"Al": 20, "B": 9, "N": 15, "O": 45, "Si": 12}, "density_g_per_cm3": 2.864, "youngs_modulus_gpa": 142.587, "mean_coordination": 4.0, "mean_bond_length_angstrom": 1.723, "formation_energy_ev_per_atom": -2.482, "static_dielectric_constant": 7.085, "refractive_index": 1.72, "tauc_gap_ev": 5.671, "bulk_modulus_gpa": 114.934, "shear_modulus_gpa": 55.128, "electronic_dielectric_constant": 2.905, "hse06_gap_between_levels_at_gamma_ev": 4.59, "failures": [], "structure_from_the_learned_potential": {"cubic_cell_side_angstrom": 10.343, "positions_angstrom": {"Al": [[0.361, 8.785, 9.824], [3.276, 8.047, 3.674], [2.961, 3.064, 7.839], [8.29, 10.207, 10.249], [8.565, 2.449, 6.701], [1.004, 3.916, 5.761], [2.84, 2.561, 4.359], [5.645, 5.938, 5.008], [7.633, 8.801, 7.591], [1.282, 6.673, 1.369], [0.967, 9.465, 5.372], [9.581, 2.718, 0.635], [8.103, 5.796, 8.62], [4.443, 6.467, 1.957], [6.11, 8.712, 4.982], [0.577, 6.635, 4.52], [6.3, 8.164, 10.02], [6.556, 1.94, 0.97], [1.923, 6.042, 8.941], [6.184, 1.169, 6.234]], "B": [[3.43, 9.381, 6.177], [1.112, 1.592, 9.131], [10.1, 7.578, 7.426], [2.465, 0.23, 2.425], [3.0, 1.015, 10.294], [4.174, 0.374, 4.46], [8.312, 6.947, 5.789], [9.682, 0.143, 8.254], [10.243, 2.925, 3.344]], "N": [[7.265, 9.832, 5.949], [6.326, 4.405, 4.344], [4.261, 9.299, 4.917], [7.597, 8.793, 0.992], [8.609, 10.175, 3.154], [0.136, 2.59, 9.41], [9.909, 3.58, 6.787], [9.121, 3.916, 3.659], [9.054, 9.3, 8.795], [5.683, 2.174, 9.729], [8.627, 7.107, 7.239], [7.804, 1.906, 5.014], [2.531, 1.828, 9.191], [10.111, 2.036, 2.263], [3.998, 10.288, 10.063]], "O": [[9.639, 5.138, 8.955], [8.977, 1.013, 7.568], [2.014, 8.436, 0.211], [6.338, 8.738, 3.315], [6.927, 7.13, 5.45], [8.185, 6.367, 2.263], [4.969, 1.336, 4.938], [3.895, 3.505, 3.377], [2.512, 2.899, 6.083], [1.047, 3.026, 4.121], [4.779, 7.815, 0.676], [1.718, 5.549, 0.205], [9.976, 10.113, 0.756], [4.695, 6.815, 3.738], [4.704, 6.237, 6.396], [10.035, 0.294, 5.233], [5.242, 4.988, 1.713], [6.586, 9.919, 9.335], [5.974, 7.791, 8.23], [2.426, 1.039, 1.227], [7.606, 6.814, 10.007], [4.538, 3.683, 7.826], [9.183, 6.756, 4.82], [0.664, 0.271, 8.736], [1.703, 4.425, 8.087], [2.358, 10.193, 6.108], [6.85, 4.627, 8.687], [3.349, 9.375, 2.246], [6.845, 2.55, 7.247], [0.207, 8.318, 6.431], [1.431, 5.525, 5.445], [6.157, 0.471, 1.791], [9.208, 4.361, 1.067], [0.63, 7.361, 8.518], [2.787, 6.93, 2.283], [8.169, 1.606, 0.357], [3.58, 6.549, 8.761], [10.054, 7.505, 0.727], [1.625, 8.091, 4.361], [3.138, 0.907, 3.637], [5.068, 0.633, 7.514], [1.157, 10.167, 2.897], [0.347, 5.954, 2.786], [6.619, 2.92, 2.492], [3.671, 8.546, 7.202]], "Si": [[8.456, 7.327, 0.995], [10.078, 0.353, 2.298], [9.264, 5.143, 2.457], [7.564, 3.273, 3.983], [4.48, 7.199, 7.632], [5.954, 3.326, 8.455], [7.149, 9.688, 2.37], [8.485, 0.3, 4.824], [5.356, 3.987, 2.972], [3.504, 8.947, 0.628], [5.266, 0.621, 9.105], [0.096, 3.908, 8.359]]}}, "structure_relaxed_by_dft": {"cubic_cell_side_angstrom": 10.336, "positions_angstrom": {"Al": [[0.376, 8.796, 9.825], [3.267, 8.041, 3.681], [2.972, 3.065, 7.829], [8.287, 10.198, 10.244], [8.576, 2.435, 6.696], [1.02, 3.92, 5.767], [2.826, 2.561, 4.352], [5.625, 5.927, 5.006], [7.615, 8.811, 7.606], [1.279, 6.671, 1.362], [0.963, 9.472, 5.384], [9.558, 2.713, 0.632], [8.097, 5.795, 8.609], [4.425, 6.451, 1.954], [6.099, 8.694, 4.98], [0.58, 6.627, 4.492], [6.287, 8.146, 10.017], [6.54, 1.938, 0.962], [1.914, 6.03, 8.94], [6.194, 1.172, 6.217]], "B": [[3.425, 9.381, 6.184], [1.121, 1.593, 9.139], [10.089, 7.59, 7.437], [2.466, 0.234, 2.423], [3.012, 1.015, 10.276], [4.182, 0.369, 4.449], [8.309, 6.949, 5.793], [9.694, 0.129, 8.252], [10.234, 2.927, 3.34]], "N": [[7.267, 9.818, 5.943], [6.314, 4.396, 4.344], [4.254, 9.289, 4.92], [7.586, 8.784, 0.991], [8.596, 10.157, 3.149], [0.135, 2.585, 9.402], [9.903, 3.588, 6.778], [9.107, 3.921, 3.654], [9.055, 9.287, 8.797], [5.672, 2.164, 9.711], [8.615, 7.105, 7.243], [7.794, 1.9, 5.009], [2.536, 1.835, 9.182], [10.092, 2.034, 2.265], [4.006, 10.269, 10.045]], "O": [[9.636, 5.146, 8.95], [9.008, 0.998, 7.54], [2.01, 8.435, 0.229], [6.318, 8.733, 3.313], [6.917, 7.115, 5.441], [8.163, 6.36, 2.26], [4.991, 1.326, 4.917], [3.885, 3.509, 3.378], [2.514, 2.892, 6.08], [1.046, 3.027, 4.121], [4.772, 7.8, 0.68], [1.71, 5.532, 0.21], [9.959, 10.108, 0.76], [4.684, 6.803, 3.735], [4.682, 6.233, 6.39], [10.04, 0.317, 5.194], [5.24, 4.98, 1.704], [6.595, 9.899, 9.303], [5.958, 7.776, 8.23], [2.432, 1.033, 1.215], [7.606, 6.818, 9.99], [4.55, 3.681, 7.801], [9.191, 6.781, 4.824], [0.68, 0.258, 8.766], [1.706, 4.419, 8.076], [2.355, 10.2, 6.116], [6.852, 4.622, 8.691], [3.362, 9.366, 2.256], [6.86, 2.537, 7.251], [0.174, 8.381, 6.467], [1.435, 5.528, 5.432], [6.148, 0.467, 1.776], [9.196, 4.36, 1.059], [0.645, 7.359, 8.516], [2.774, 6.93, 2.284], [8.154, 1.601, 0.342], [3.57, 6.54, 8.771], [10.048, 7.505, 0.729], [1.617, 8.09, 4.381], [3.136, 0.911, 3.631], [5.069, 0.628, 7.488], [1.16, 10.149, 2.888], [0.341, 5.958, 2.775], [6.611, 2.914, 2.487], [3.662, 8.54, 7.208]], "Si": [[8.45, 7.322, 0.994], [10.069, 0.351, 2.305], [9.25, 5.139, 2.452], [7.556, 3.269, 3.981], [4.465, 7.188, 7.635], [5.958, 3.318, 8.446], [7.134, 9.676, 2.366], [8.48, 0.294, 4.819], [5.349, 3.982, 2.97], [3.507, 8.94, 0.636], [5.267, 0.609, 9.081], [0.096, 3.911, 8.354]]}}, "notes_on_the_results": {"known_limit": "Over the 6 cells of amorphous Al₄₉Si₂₈B₂₃ oxynitride with 25% N, 7 of the 57 B atoms have only two neighbours. The learned potential's fast quench often leaves such atoms, so boron's coordination here, and the properties that depend on it, needn't be a real glass's."}, "run_times": ["melt and quench on the learned potential PET-MAD-S 1.6 (with VASP's single points, to correct its pressure), 6 runs (98 to 103 atoms): 5,478 to 7,716 s each on 4 vCPUs (AMD EPYC).", "r²SCAN+rVV10 relaxation in VASP, 6 runs (98 to 103 atoms): 173 to 386 s each on 16 vCPUs (AMD EPYC, Intel Xeon).", "r²SCAN response to a field in VASP, 4 runs (98 to 103 atoms): 340 to 1,233 s each on 16 vCPUs (AMD EPYC, Intel Xeon).", "r²SCAN+rVV10 force constants in VASP, 4 runs (98 to 103 atoms): 364 to 541 s each on 16 vCPUs (AMD EPYC, Intel Xeon).", "r²SCAN+rVV10 elastic constants in VASP, 6 runs (98 to 103 atoms): 529 to 947 s each on 16 vCPUs (AMD EPYC, Intel Xeon).", "HSE06 levels in VASP, 4 runs (98 to 103 atoms): 75 to 105 s each on 16 vCPUs (AMD EPYC, Intel Xeon).", "r²SCAN optical spectrum in VASP, 4 runs (98 to 103 atoms): 328 to 623 s each on 16 vCPUs (AMD EPYC, Intel Xeon)."]}